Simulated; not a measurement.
{"formula": "C8H7CuF3N4O4S", "space_group": "Cc", "property": "Bader charges", "method": {"name": "r²SCAN+rVV10, with Bader's analysis of the density", "program": "our DFT code", "known_error": "In our tests on over 100 crystals, our DFT code's and VASP's mean charges of an element differed by 0.01 e in the median, and by about 0.3 e at most, in perchlorates, where our DFT code's match a calculation with all the electrons."}, "notes": ["Sites are numbered by element in the order of the structure's list, and are given only where an element's atoms differ by 0.05 e or more.", "A Bader charge is not an oxidation state: in a salt it's usually smaller, and in an alloy it also counts how the atoms share the space.", "Our own script averages the atoms' charges, and gives any maximum of the density on a bond between two like atoms of a non-metal or metalloid to those atoms.", "The remaining notes are on the crystal's structure and ground state.", "r²SCAN binds monovalent Cu in oxides too weakly against divalent Cu and the metal, by about 0.1 eV for each Cu atom in our test against measurement. So it makes Cu₂O unstable against CuO and Cu, though the real one is stable.", "Without a U, the gap in r²SCAN+rVV10 of a compound with moments on an open d shell can be several times too narrow.", "r²SCAN+rVV10 can choose the wrong magnetic order, or give one to a crystal that really has none."], "values": {"mean_charges_e": {"Cu": 1.21, "C": 0.68, "O": -1.34, "N": -1.07, "H": 0.22, "S": 3.49, "F": -0.67}, "charges_of_unlike_sites_e": {"C1": 1.1, "C2": -0.01, "C3": 1.1, "C4": -0.01, "C5": 0.32, "C6": 0.54, "C7": 0.6, "C8": 1.81, "O1": -1.18, "O2": -1.41, "O3": -1.39, "O4": -1.41, "N1": -0.81, "N2": -0.8, "N3": -1.36, "N4": -1.31, "H1": 0.16, "H2": 0.21, "H3": 0.09, "H4": 0.22, "H5": 0.12, "H6": 0.12, "H7": 0.6}, "mean_basin_volumes_Å3": {"Cu": 10.9, "C": 8.8, "O": 17.1, "N": 12.2, "H": 5.0, "S": 4.9, "F": 14.9}}, "structure": {"cell": {"a": 13.041, "b": 13.958, "c": 6.688, "beta": 109.03}, "sites": [["Cu", "4a", -0.0056, 0.0034, -0.0086], ["C", "4a", 0.088, 0.2036, 0.1583], ["C", "4a", 0.1021, 0.4183, 0.369], ["C", "4a", 0.1105, 0.1874, 0.4923], ["C", "4a", 0.1441, 0.4896, 0.8923], ["C", "4a", 0.1733, 0.3429, 0.3824], ["C", "4a", 0.254, 0.4776, 0.9278], ["C", "4a", 0.2828, 0.3601, 0.4178], ["C", "4a", 0.3222, 0.0897, 0.0909], ["O", "4a", -0.0016, 0.065, 0.7408], ["O", "4a", 0.2491, 0.2581, 0.9553], ["O", "4a", 0.3718, 0.1828, 0.7934], ["O", "4a", 0.4416, 0.2412, 0.1597], ["N", "4a", 0.0469, 0.1211, 0.1839], ["N", "4a", 0.0596, 0.1113, 0.3938], ["N", "4a", 0.1303, 0.2474, 0.3491], ["N", "4a", 0.3221, 0.4494, 0.44], ["H", "4a", 0.0168, 0.4037, 0.3392], ["H", "4a", 0.0907, 0.2328, 0.0112], ["H", "4a", 0.0925, 0.4276, 0.8808], ["H", "4a", 0.1343, 0.2021, 0.6593], ["H", "4a", 0.2886, 0.4064, 0.9465], ["H", "4a", 0.3391, 0.3016, 0.4277], ["H", "4a", 0.4677, 0.3711, 0.2144], ["S", "4a", 0.3494, 0.2054, 0.9863], ["F", "4a", 0.2323, 0.0498, 0.9611], ["F", "4a", 0.3094, 0.103, 0.2796], ["F", "4a", 0.4051, 0.0292, 0.1158]], "relaxed_in": "r²SCAN+rVV10", "starting_structure": "a measured one from the Crystallography Open Database"}, "ground_state": {"method": "r²SCAN+rVV10", "program": "our DFT code", "energy_above_hull_meV_per_atom": 299, "magnetic_order": "antiferromagnetic"}, "run_times": {"this_property": ["Our DFT code, r²SCAN+rVV10 single point with Bader charges (56 atoms, 75 k-points, spin-polarised): 7.2 min on 16 vCPUs (AMD EPYC)."]}}